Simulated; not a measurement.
{"formula": "Co3(P2O7)2", "space_group": "P-1", "property": "orbital make-up of the electronic states", "method": {"name": "r²SCAN+U (U = 2.3 eV on Co), with Löwdin's projections of the states", "program": "our DFT code", "known_error": "In our tests on eleven compounds of Cr to Ni, VASP's U, which acts on other orbitals than our DFT code's, gave the d states 1 to 9 points more of the valence edge, in one made the lowest empty state another band's, and moved the d states' centre up by up to 0.4 eV and the anion's p down by up to 0.6 in the five where those were compared, while another choice of orbitals often changes a share by 10 to 60% of itself."}, "notes": ["Our DFT code projects the states on free atoms' orbitals, made orthogonal by Löwdin's method, and our own script averages over energy, so counts and shares are approximate.", "A shell's centre is the mean energy of the middle 80% of its filled states, over all its element's atoms, and its marks are the means around their 10% and 90% points. Its count includes its share of the bonds, so a formally empty shell has one too.", "What a shell has below the lowest energy that is counted, as in the 2s bands of N, O and F, is left out, so its count can be short.", "Energies are from the valence-band top, and states are counted down to −12 eV. A shell may have gaps between its marks, so its centre is a mean and needn't be a level. Weight in a distant band can pull a mark far out, and the centre too.", "The U lowers the filled states of the shell that it acts on and raises the empty ones, so these figures depend on its size.", "The shares of the highest filled and the lowest empty state are means over any states that are degenerate with them. Those within 0.3 eV can differ, since a flatter band nearby can outweigh that state.", "The rest of the states lies in shells that aren't named, such as most elements' outer s, or in no orbital, as between the atoms. Most metals' empty p shells aren't projected on, so their neighbours' counts and shares take in part of that weight.", "The remaining notes are on the crystal's structure and ground state.", "In our tests on oxides, the gap in r²SCAN with a U missed measured ones by 0.5 eV on average, and was about as often too wide as too narrow.", "r²SCAN+U can choose the wrong magnetic order, or give one to a crystal that really has none."], "caution": "The crystal's structure or ground state is in some doubt; see the notes after the results.", "values": {"filled_shells": {"Co 3d": {"electrons_per_atom": 6.9, "centre_eV": -4.35, "lower_mark_eV": -7.7, "upper_mark_eV": -0.9}, "P 3p": {"electrons_per_atom": 1.1, "centre_eV": -6.0, "lower_mark_eV": -9.8, "upper_mark_eV": -2.5}, "O 2p": {"electrons_per_atom": 5.0, "centre_eV": -3.64, "lower_mark_eV": -7.7, "upper_mark_eV": -1.1}}, "shares_within_0.3_eV_of_the_valence_band_top_percent": {"Co 3d": 61, "O 2p": 36, "P 3p": 1, "the rest": 2}, "shares_within_0.3_eV_of_the_conduction_band_bottom_percent": {"Co 3d": 78, "O 2p": 19, "P 3p": 1, "the rest": 2}, "shares_of_the_highest_filled_state_percent": {"Co 3d": 68, "O 2p": 29, "P 3p": 1, "the rest": 2}, "shares_of_the_lowest_empty_state_percent": {"Co 3d": 80, "O 2p": 18, "P 3p": 1, "the rest": 1}}, "structure": {"cell": {"a": 5.597, "b": 6.877, "c": 7.297, "alpha": 98.12, "beta": 91.21, "gamma": 108.53}, "sites": [["Co", "1a", 0, 0, 0], ["Co", "2i", 0.354, 0.5227, 0.3263], ["P", "2i", 0.0752, 0.2992, 0.6792], ["P", "2i", 0.3596, 0.6968, 0.932], ["O", "2i", 0.0115, 0.0953, 0.7439], ["O", "2i", 0.1445, 0.6631, 0.4245], ["O", "2i", 0.1527, 0.4733, 0.8584], ["O", "2i", 0.2375, 0.8545, 0.903], ["O", "2i", 0.3033, 0.3567, 0.5551], ["O", "2i", 0.4061, 0.2897, 0.1828], ["O", "2i", 0.4301, 0.6896, 0.131]], "relaxed_in": "r²SCAN+U (U = 2.3 eV on Co)", "starting_structure": "a calculated one from the Materials Project"}, "ground_state": {"method": "r²SCAN+U", "program": "our DFT code", "energy_above_hull_meV_per_atom": 87, "magnetic_order": "antiferromagnetic", "kind_of_order_is_decided_in_this_method": false}, "notes_on_the_results": {"notes": ["The remaining notes are on the crystal's structure and ground state.", "Another structure of this formula, one from the Materials Project in space group P2_1/c, lies 46 meV per atom below the crystal.", "The electrons with a U may settle in several states, and this is the lowest that a search found in this cell."]}, "run_times": {"this_property": ["Our DFT code, r²SCAN+U single point with density of states (42 atoms, 80 k-points, 441-point k-mesh for the density of states, spin-polarised): 5.3 min on 16 vCPUs (AMD EPYC)."]}}